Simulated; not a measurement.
{"film": "amorphous InGaZnO₄ of low density (5.53 g/cm³)", "defect": "an added O₂ molecule", "series": "O₂ molecules in amorphous InGaZnO₄ of low density (5.53 g/cm³), from site to site", "method": "Plane-wave PAW DFT in our DFT code, at the one k-point (¼, ¼, ¼) and at the film's own fixed lattice. r²SCAN found the structures, with the middle of a smooth cutoff at 330 eV in the searches and then at 540 eV. HSE06, DD-PBE0 and HISS are single points at those structures, at 510 eV. DD-PBE0 has 1/ε∞ = 0.292 of exact exchange, by the film's calculated ε∞, and HISS is a double range-separated hybrid. An even number of electrons was relaxed without spin, and then tested for a lower magnetic state in r²SCAN, but not in the hybrids. \"HSE06, relaxed\" is no single point, but has each structure converged again in HSE06. At each charge DFT relaxed starting structures about the site. Where a first round of those gave a form of the wanted sort, with an even number of electrons, a learned potential proposed more. The lowest form of that sort was taken, which needn't be the lowest in the cell. Where hops were searched, it then settled, step by step, into any lower minimum that it reaches with its charge kept, either over less than 0.2 eV or, if that minimum is no hop away, by a way no higher than its lowest hop. The film wasn't annealed about it. The two added O stay bonded: as a molecule at 0, a superoxide at −1 and a peroxide at −2. Unlike other even forms, the molecule was relaxed with spin, as a triplet, and has to keep at least 1.4 of its spin of 2 on its own atoms. Two separate added O may lie lower, and so may the charge −4, as two oxide ions. The first starts lay within about 3.5 Å of the chosen O, and were followed wherever they relaxed to. No dispersion correction was added, which would lower a molecule's energy in the film. Its turning and rattling are treated as harmonic vibrations, which is crude in a wide void. A formation energy has the Fermi level at the same method's conduction edge, counts O from ½O₂ at rest, and has Kumagai and Oba's correction for a charge's images. A level (q/q′) is the Fermi level at which those charges' lowest forms tie. Unless they say otherwise, levels are counted from the same method's conduction edge in the perfect cell, with its atoms at rest, so a positive one is in the band. The valence edge is that cell's highest filled level, and a level under it means that the holes would rather be in the band. Two charges' forms may lie at different places, and what is calculated from both then includes the energy of that move. The edges are from a 2×2×2 mesh through Γ. Electrons that spread over more than a quarter of the atoms are the band's, and give no value. Atoms' charges and spins, lengths and harmonic wavenumbers are r²SCAN's, the last with all but the defect's own atoms held. A free energy adds the ideal gases, those atoms' modes and an O₂'s spin states, less the chosen O's three modes for each O of the film that those atoms include or replace, and no other change in the film's vibrations or edges. To see whether the glass itself had relaxed, each of r²SCAN's forms was undone and relaxed, which can miss a gain. A form one hop away wasn't, and may include one. It's the end of a hop that was recorded, and others may end lower. In, Ga and Zn count as bonded to O, F or N within 2.65, 2.35 and 2.5 Å, and to Cl within 0.35 more. Two anions are bonded within 2.1 Å, or 2.3 with Cl. A metal's count of O leaves out an added O₂. Its bond to O is broken or made if it passes that length by 0.15 Å on both sides. Coordinates are in Å from the middle of the defect's anions, or from the O that has most of a lone hole, as are a form's distances to the chosen site and to other forms. The film's change leaves out any atom that is added or taken out, with its bonds.", "film's_making": "The film is modelled by 8 cubic, periodic and stoichiometric cells of 168 atoms, with no surface and no hydrogen of their own. A learned potential cooled each from a melt, at 10 K/ps from 1,900 to 700 K, in a swollen box that it then released, which left it less dense, with wider voids. r²SCAN relaxed the cells to zero pressure, though a cube keeps a shear stress of about 1 GPa, and aged them: it put a vacancy (neutral, and +2) or a proton at each O, or a hydride beside each metal atom, relaxed, undid that and relaxed again, and kept any form that was over 0.04 eV lower with no O–O or metal–metal bond. A wider search can still find lower ones. A sputtered or ALD film isn't made so, and its structure may differ.", "known_errors": "At 30 sites of ten such defects in three compositions, r²SCAN's search was repeated with up to twice the starts and other random shakes. Of their 55 forms, 51 kept their energy within 0.05 eV. The other four differed by 0.3 to 0.5 eV (20 to 35% of r²SCAN's mean gap), two each way, so a search can miss a lower form. In cells four times as large, relaxed again in r²SCAN at the lower cutoff and with no new search, 55 formation energies moved by 0.13 eV, and 39 levels by 0.12 (root mean squares; both about 9% of that gap). Those of charged added O, of two holes and of two trapped electrons moved by up to 0.5. At the same structures, 16 r²SCAN levels differed in VASP by 0.04 eV, and 47 formation energies by 0.08 (root mean squares; 3 and 6% of that gap). From each method's conduction edge, 27 two-electron levels of added O, and of N, F or Cl in an O's place, lay on average 0.60 eV higher in r²SCAN than in the RPA with G₀W₀'s edge, and 0.42 higher in HSE06 (20 and 14% of G₀W₀'s gap). DD-PBE0's and HISS's differed from the RPA's by 2 and 4% of it (root mean squares).", "lab_check": "No energy or level of this defect in an amorphous film was compared with a measurement, so those and their trends with composition are unchecked. We found no sound measured energy of a peroxide of In, Ga or Zn. In crystals, the enthalpies of making Li₂O₂, SrO₂ and BaO₂ from their metals' oxides and O₂ were compared with measured ones, at 298 K and with r²SCAN's harmonic modes. HSE06's were too high by 0.29 eV for each added O (a root mean square; 49% of their size), which misses our bar of 0.2 eV, DD-PBE0's by 49%, HISS's by 41% and r²SCAN's by 27%. HSE06's changes between metals were off by 17% of the measured changes, within our bar of 50%. HSE06's gap of amorphous InGaZnO₄ is 21% under measured ones, and DD-PBE0's and HISS's are 8 to 9% over.", "cell": {"atoms": "In24 Ga24 Zn24 O96", "side_Å": 13.13, "film's_density_g/cm³": 5.53}, "site": "cell 3, site 116, an O that was chosen beside its cell's widest void", "cell's_gap_eV": {"r²SCAN": 1.5, "HSE06": 2.61, "DD-PBE0": 3.72, "HISS": 3.56, "HSE06, relaxed": 2.78}, "calculated_static_permittivity_in_the_correction": 11.0, "charges": [{"charge": "0", "starting_structures": "28", "it_is": "a triplet O₂ molecule", "bonds": ["O–O at 1.205 Å"], "its_anions": [{"atom": "O", "its_metals_(and_how_many_O_each_has)": "none", "Bader_charge_e": -0.05, "spin": 0.94}, {"atom": "O", "its_metals_(and_how_many_O_each_has)": "none", "Bader_charge_e": -0.01, "spin": 0.98}], "from_the_chosen_site_Å": 2.45, "film's_change": {"furthest_move": "Zn by 1.53 Å", "move_over_0.5_Å": "4 Zn and 2 O", "bonds_broken": "3 Zn–O", "bonds_made": "6 Zn–O"}, "atoms_within_3.5_Å_xyz": "O -0.07 0.53 0.28; O 0.07 -0.53 -0.28; O 2.50 -0.38 1.44; O -2.52 -1.24 0.95; Zn -0.06 2.81 -0.96; O 0.79 1.78 -2.29; O -1.78 1.92 2.15; O -0.65 -0.70 -3.26; Zn 2.74 -2.11 0.41", "its_own_atoms'_wavenumbers_cm⁻¹": [1598, 149, 108, 92, 91, 62], "formation_energy_eV": {"r²SCAN": -0.08, "HSE06": 0.22, "DD-PBE0": 0.24, "HISS": 0.33, "HSE06, relaxed": 0.24}, "to_add_for_a_free_energy_eV": {"against": "0.2 bar of O₂", "100 °C": 0.56}}, {"charge": "−1", "starting_structures": "14, of which 2 shared their charge with a band, or had another spin on the molecule", "it_is": "a superoxide ion", "bonds": ["O–O at 1.328 Å"], "its_anions": [{"atom": "O", "its_metals_(and_how_many_O_each_has)": "Zn at 2.08 Å (3 O), Zn at 2.15 Å (3 O)", "Bader_charge_e": -0.46, "spin": 0.41}, {"atom": "O", "its_metals_(and_how_many_O_each_has)": "Zn at 2.29 Å (4 O)", "Bader_charge_e": -0.31, "spin": 0.55}], "from_the_chosen_site_Å": 1.89, "film's_change": {"furthest_move": "Zn by 1.67 Å", "move_over_0.5_Å": "4 Zn and 5 O", "bonds_broken": "3 Zn–O", "bonds_made": "4 Zn–O"}, "atoms_within_3.5_Å_xyz": "O 0.15 0.64 0.12; O -0.15 -0.64 -0.12; Zn 2.26 0.79 0.52; Zn -0.85 2.24 -0.74; Zn 1.53 -2.08 0.46; O 2.07 -0.66 1.71; O -0.05 1.73 -2.44; O 0.98 -2.85 -1.52; O 3.08 1.00 -1.24", "its_own_atoms'_wavenumbers_cm⁻¹": [1176, 428, 239, 207, 155, 107], "highest_filled_Kohn–Sham_level,_where_it's_over_the_valence_edge_and_lies_at_the_defect,_from_the_conduction_edge_eV": {"r²SCAN": -0.53, "HSE06": -1.78, "DD-PBE0": -2.92, "HISS": -2.82, "HSE06, relaxed": -1.58}, "formation_energy_eV": {"r²SCAN": -0.1, "HSE06": 0.04, "DD-PBE0": -0.37, "HISS": -0.22, "HSE06, relaxed": 0.02}, "of_which_the_images'_correction_in_r²SCAN_eV": 0.13, "to_add_for_a_free_energy_eV": {"against": "0.2 bar of O₂"}}, {"charge": "−2", "starting_structures": "40", "it_is": "a peroxide ion", "bonds": ["O–O at 1.490 Å"], "its_anions": [{"atom": "O", "its_metals_(and_how_many_O_each_has)": "Zn at 1.97 Å (3 O), Zn at 2.08 Å (3 O)", "Bader_charge_e": -0.69}, {"atom": "O", "its_metals_(and_how_many_O_each_has)": "In at 2.13 Å (4 O), Zn at 2.15 Å (3 O)", "Bader_charge_e": -0.7}], "from_the_chosen_site_Å": 2.41, "film's_change": {"furthest_move": "Zn by 1.74 Å", "move_over_0.5_Å": "6 Zn, 7 O, 2 Ga and 1 In", "bonds_broken": "1 In–O and 4 Zn–O", "bonds_made": "2 In–O and 3 Zn–O"}, "atoms_within_3.5_Å_xyz": "O 0.30 0.14 -0.67; O -0.30 -0.14 0.67; Zn 2.37 0.04 -0.70; Zn -0.23 1.52 -1.97; In -0.66 1.52 1.95; Zn -2.34 -0.77 0.90; O 2.36 -1.46 0.44; O -2.68 1.15 1.15; O 0.53 3.08 1.36; O -2.53 -2.27 -0.20; O 3.02 1.70 -0.08; O -2.15 1.94 -1.92", "its_own_atoms'_wavenumbers_cm⁻¹": [834, 463, 405, 286, 230, 158], "highest_filled_Kohn–Sham_level,_where_it's_over_the_valence_edge_and_lies_at_the_defect,_from_the_conduction_edge_eV": {"r²SCAN": -0.54, "HSE06": -1.71, "DD-PBE0": -2.83, "HISS": -2.67, "HSE06, relaxed": -1.6}, "formation_energy_eV": {"r²SCAN": 0.12, "HSE06": 0.22, "DD-PBE0": -0.62, "HISS": -0.4, "HSE06, relaxed": 0.18}, "of_which_the_images'_correction_in_r²SCAN_eV": 0.45, "to_add_for_a_free_energy_eV": {"against": "0.2 bar of O₂"}}], "between_the_charges'_forms_in_r²SCAN_Å": {"0 and −1": 0.9, "0 and −2": 1.7, "−1 and −2": 1.7}, "levels_from_the_conduction_edge_eV": {"(0/−2)": {"r²SCAN": 0.1, "HSE06": 0.0, "DD-PBE0": -0.43, "HISS": -0.36, "HSE06, relaxed": -0.03}, "(0/−1)": {"r²SCAN": -0.03, "HSE06": -0.18, "DD-PBE0": -0.61, "HISS": -0.54, "HSE06, relaxed": -0.21}, "(−1/−2)": {"r²SCAN": 0.22, "HSE06": 0.18, "DD-PBE0": -0.25, "HISS": -0.18, "HSE06, relaxed": 0.16}}, "correlation_energy_U,_the_second_electron's_level_less_the_first's_eV": {"r²SCAN": 0.25, "HSE06": 0.36, "DD-PBE0": 0.36, "HISS": 0.36, "HSE06, relaxed": 0.37}, "stablest_of_these_charges_at_the_conduction_edge,_before_any_hop": {"r²SCAN": "−1", "HSE06": "−1", "DD-PBE0": "−2", "HISS": "−2", "HSE06, relaxed": "−1"}, "those_methods_agree_on_it": false, "notes": ["HSE06's relaxation of the perfect film moved an atom by 0.6 Å, so its formation energies may include a change of the film's own."], "note_on_the_runs": "A run of rough relaxations has up to four, with the time of all and the steps of the longest.", "run_times": ["rough r²SCAN relaxations of a search, in our DFT code, 8 runs (168 to 170 atoms): 63 to 2,838 s each on 8 vCPUs (AMD EPYC, Intel Xeon).", "rough r²SCAN relaxations of a search, in our DFT code, 32 runs (168 to 170 atoms): 121 to 3,151 s each on 4 vCPUs (AMD EPYC, Intel Xeon).", "relaxations with a learned potential, and not DFT, 2 runs (170 atoms): 6 to 7 s each on one shared H100.", "r²SCAN relaxation and single point, in our DFT code (170 atoms): 1,090 s on 16 vCPUs (Intel Xeon).", "single points in HSE06, DD-PBE0, HISS, with the search for lower states, in our DFT code, 3 runs (170 atoms): 62 to 137 s each on one H100.", "HSE06 relaxation and single point, in our DFT code, 3 runs (170 atoms): 33 to 58 s each on one H100.", "r²SCAN force constants by finite differences, in our DFT code, 4 runs (168 to 170 atoms): 316 to 2,577 s each on 8 vCPUs (AMD EPYC, Intel Xeon).", "r²SCAN relaxation and single point, in our DFT code, 6 runs (168 to 170 atoms): 216 to 660 s each on 8 vCPUs (AMD EPYC, Intel Xeon).", "the molecule O₂ in each method, in our DFT code (2 atoms): 229 s on 8 vCPUs (AMD EPYC).", "single points in HSE06, DD-PBE0, HISS, with the search for lower states, in our DFT code (168 atoms): 55 s on one H200.", "HSE06 relaxation and single point, in our DFT code (168 atoms): 26 s on one H200.", "single points in r²SCAN, HSE06, DD-PBE0, HISS, with the search for lower states, in our DFT code (168 atoms): 135 s on one H200.", "single points in HSE06, with the search for lower states, in our DFT code (168 atoms): 38 s on one H200."]}